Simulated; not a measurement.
{"formula": "RbMgRhF6", "space_group": "Imma", "property": "Bader charges", "method": {"name": "r²SCAN, with Bader's analysis of the density", "program": "our DFT code", "known_error": "In our tests on over 100 crystals, our DFT code's and VASP's mean charges of an element differed by 0.01 e in the median, and by about 0.3 e at most, in perchlorates, where our DFT code's match a calculation with all the electrons."}, "notes": ["Sites are numbered by element in the order of the structure's list, and are given only where an element's atoms differ by 0.05 e or more.", "A Bader charge is not an oxidation state: in a salt it's usually smaller, and in an alloy it also counts how the atoms share the space.", "Our own script averages the atoms' charges, and gives any maximum of the density on a bond between two like atoms of a non-metal or metalloid to those atoms.", "The remaining notes are on the crystal's structure and ground state.", "In our tests on compounds of Rh, Ir, Pd, Pt or Au with oxygen or a halogen, the gap in r²SCAN was typically 30 to 50% narrower than HSE06's, which may itself be too wide."], "structure": {"cell": {"a": 7.206, "b": 7.247, "c": 10.395}, "sites": [["Rb", "4e", 0, 0.25, 0.6558], ["Mg", "4a", 0, 0, 0], ["Rh", "4c", 0.25, 0.25, 0.25], ["F", "4e", 0, 0.25, 0.3308], ["F", "4e", 0, 0.25, 0.9394], ["F", "16j", 0.1984, 0.0464, 0.1293]], "relaxed_in": "r²SCAN", "starting_structure": "a calculated one from the Alexandria database"}, "values": {"mean_charges_e": {"Rb": 0.94, "Mg": 1.79, "Rh": 1.69, "F": -0.74}, "charges_of_unlike_sites_e": {"F1": -0.61, "F2": -0.89, "F3": -0.73}, "mean_basin_volumes_Å3": {"Rb": 29.4, "Mg": 4.4, "Rh": 12.1, "F": 14.7}}, "ground_state": {"method": "r²SCAN", "program": "our DFT code", "energy_above_hull_meV_per_atom": 0, "magnetic_order": "none"}, "run_times": {"this_property": ["Our DFT code, r²SCAN single point with Bader charges (18 atoms, 5×5×5 k-mesh): 17 s on 4 vCPUs (AMD EPYC)."]}}